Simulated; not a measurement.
{"formula": "TiNb5Sn2", "space_group": "P-4m2", "property": "magnetic moments under pressure", "method": {"name": "r²SCAN, from cells of slightly less and more volume with the shape and atoms relaxed, at 0 K", "program": "dft", "known_error": "In our tests of r²SCAN on three strongly magnetic metals, the net moment's fall with pressure was within 12% of the measured one in two of them, but three times too small in YFe₂, and in 29 crystals whose d ln m/d ln V was 1 or more, another meta-GGA found no magnetic order in half, and typically differed by a factor of two in the rest."}, "notes": ["The values leave out spin–orbit coupling."], "caution": "Some of these results are doubtful; see the notes after them.", "values": {"log_moment_slope_with_log_volume": 7.09, "hydrostatic_bulk_modulus_GPa": 158}, "structure": {"cell": {"a": 5.273, "c": 5.336}, "sites": [["Ti", "1a", 0, 0, 0], ["Nb", "1d", 0, 0, 0.5], ["Nb", "4k", 0.246, 0.5, 0.2584], ["Sn", "2g", 0, 0.5, 0.7574]], "relaxed_in": "r²SCAN", "starting_structure": "a calculated one from the Open Quantum Materials Database"}, "ground_state": {"method": "r²SCAN", "program": "dft", "energy_above_hull_meV_per_atom": 23, "magnetic_order": "antiferromagnetic"}, "notes_on_the_results": {"notes": ["With 2% less and more volume (steps of 0.02 in ln V), and the shape and atoms relaxed, in the same magnetic order, the pressure changes by +3.28 and −3.03 GPa, which is a bulk modulus of 158 GPa. Each 1% of volume changes a by 0.33% and c by 0.34%.", "The integral of the spin density's size, which is 0.10 μB per atom, changes by −15.02% when squeezed and by +13.35% when stretched, so d ln m/d ln V is 7.09.", "Its elastic constants didn't settle whether the structure is mechanically stable, and these results are for it with its symmetry kept.", "The remaining notes are on the crystal's structure and ground state.", "DFT often gives a metal weak moments that the real one lacks, so this one's may not be real."]}, "run_times": {"this_property": ["r²SCAN relaxation in a fixed cell, 7 runs (16 atoms, 7×7×7 k-mesh, spin-polarised): from 52 s (3 steps) to 2.6 min (5 steps) on 16 vCPUs (AMD EPYC), summing to 10 min."]}}